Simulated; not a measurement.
{"formula": "Fe3Zn5", "space_group": "Cmmm", "property": "relaxed structure and formation energy", "method": {"name": "r²SCAN", "program": "dft", "known_error": "On magnetic metals in our tests, it missed measured formation enthalpies by 0.08 eV per atom and volumes by 2% on average. Its competing phases and elements may have used one too. Put on one zero, their energies agreed within 0.13 meV per atom in nine of ten, but about one magnetic run in fifty ended in another state."}, "notes": ["A learned potential took the relaxation's first steps, and DFT finished it. No distortion of lower symmetry was looked for, except any that an order of spins or orbitals brings, so the crystal may be unstable against one.", "The hull is built from a list of measured and predicted phases of these elements, in the same method. Most of those were relaxed by a learned potential and then loosely by DFT, which in a few left the potential's cell as it was.", "In our tests the cohesive energies of 22 transition metals missed by 0.4 eV per atom on average, and a compound carries its elements' errors in proportion.", "The states at the Fermi level are averaged over about 0.1 eV.", "A label such as Fe1 counts that element's sites, in the structure's order.", "The formation energy is relative to ferromagnetic bcc Fe and hcp Zn.", "Our list of phases has no other structure of this formula, so none was compared.", "r²SCAN puts the magnetic metals Cr, Fe and Co too low in energy beside many of their compounds, so one that has been made can seem unstable, most of all where that element is among its competing phases. In our tests, the formation energies of CoSb, Co₂P, Zr₂Co, HfCo₂, FeGe, FeSi and Cr₃Si lay about 0.1 to 0.2 eV per atom above measured ones, but those of Pt's alloys with Cr or Fe (CrPt₃, FePt, FePt₃ and Fe₃Pt) lay about as far below.", "r²SCAN can give a metal moments that are too large, or that the real one lacks, and can choose the wrong order."], "values": {"formation_energy_eV_per_atom": -0.009, "energy_above_hull_meV_per_atom": 18, "cohesive_energy_eV_per_atom": 2.68, "band_gap_eV": 0.0, "states_at_fermi_level_per_eV_per_atom": 0.33, "unenhanced_sommerfeld_coefficient_mJ_per_K2_per_mol_of_atoms": 0.78, "density_g_per_cm3": 8.01, "volume_Å3_per_atom": 12.81, "magnetic_order": "ferromagnetic", "kind_of_order_is_decided_in_this_method": true, "net_moment_μB_per_formula_unit": 7.28, "dimensions_of_bonding": 3, "is_polar": false, "nearest_neighbours_Å": {"Fe–Fe": 2.54, "Zn–Zn": 2.58, "Fe–Zn": 2.6}, "neighbours": {"Fe1": "4 Fe at 2.54 Å and 8 Zn (4 at 2.64 and 4 at 2.65 Å) [cuboctahedron]", "Fe2": "2 Fe at 2.54 Å and 10 Zn at 2.60 to 2.71 Å [cuboctahedron]", "Zn1": "4 Fe at 2.62 Å and 8 Zn (4 at 2.65 and 4 at 2.67 Å) [cuboctahedron]", "Zn2": "6 Zn (4 at 2.58 and 2 at 2.65 Å) and 6 Fe at 2.65 Å [cuboctahedron]", "Zn3": "6 Zn (4 at 2.58 and 2 at 2.67 Å) and 6 Fe (2 at 2.60, 2 at 2.64 and 2 at 2.71 Å) [cuboctahedron]"}, "lowest_mixture_of_other_formulas": [{"formula": "Fe4Zn9", "space_group": "I-43m", "share_of_atoms": 0.903, "formation_energy_eV_per_atom": -0.031, "structure_is_from": "the Materials Project"}, {"formula": "Fe", "share_of_atoms": 0.097}], "energy_above_that_mixture_meV_per_atom": 18}, "structure": {"cell": {"a": 7.299, "b": 7.7, "c": 3.646}, "sites": [["Fe", "2a", 0, 0, 0], ["Fe", "4h", 0.2423, 0, 0.5], ["Zn", "2b", 0.5, 0, 0], ["Zn", "4e", 0.25, 0.25, 0], ["Zn", "4j", 0, 0.2472, 0.5]], "relaxed_in": "r²SCAN", "before_relaxation": {"source": "a calculated one from the Alexandria database", "space_group": "Cmmm", "cell": {"a": 7.194, "b": 7.776, "c": 3.728}, "sites": [["Fe", "2a", 0, 0, 0], ["Fe", "4h", 0.242, 0, 0.5], ["Zn", "2b", 0.5, 0, 0], ["Zn", "4e", 0.25, 0.25, 0], ["Zn", "4j", 0, 0.2459, 0.5]]}}, "notes_on_the_results": {"notes": ["The relaxed crystal is itself among the listed phases, one from Alexandria."]}, "run_times": {"relaxation_and_ground_state": ["The learned potential PET-OMat, first guess at the structure, which DFT may not use (8 atoms): 12 s on 4 vCPUs (Intel Xeon).", "r²SCAN single point, 16 runs: from 7 s (8 atoms, 90 k-points, spin-polarised) to 2.3 min (16 atoms, 216 k-points, spin-polarised, light settings) on 4 vCPUs, summing to 9.2 min.", "r²SCAN single point, 3 runs (spin-polarised): from 10 s (8 atoms, 900 k-points) to 63 s (16 atoms, 440 k-points) on 16 vCPUs (Intel Xeon), summing to 1.8 min.", "r²SCAN relaxation, 2 runs (8 atoms, spin-polarised): 31 s (350 k-points, 6 steps) and 2.0 min (900 k-points, 5 steps) on 4 vCPUs.", "r²SCAN relaxation, 2 runs (16 atoms, spin-polarised): 4 s (180 k-points, 7 steps) and 6 s (192 k-points, 12 steps) on one H100 GPU.", "r²SCAN single point with band energies (8 atoms, 900 k-points, bands at 347 k-points, spin-polarised): 3 s on one H100 GPU.", "Together these used 76 vCPU-minutes and 14 s of an H100."]}}